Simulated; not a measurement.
{"material": "amorphous SiO₂/largely crystalline HfO₂ with an oxide layer of 50% Mo and 50% Ti", "family": "dipole layers between amorphous silica and largely crystalline hafnia", "design": {"dopant": "Mo", "codopant": "Ti", "share": 50}, "added_cations_1e14_per_cm2": {"Mo": 3.63, "Ti": 3.63}, "method": "Learned potentials made this structure. NEP89 quenched the two films, and PET-MAD relaxed them, and then, with every mass set to 25 u, melted the middle of the stack at 5000 K, held it at 3200 K for 4.5 ps, cooled it to 1400 K in 9 ps and then to 100 K, and relaxed it. r²SCAN at 500 eV (PAW, Γ point, dipole correction) then relaxed it for up to 12 steps, towards 0.12 eV/Å. Atoms tagged 0 stayed where the potentials put them, and those tagged 2 moved as one body. The undoped stacks' and crystalline oxides' values were calculated beforehand in the DFT code, with the same PAW files. A threshold shift is the vacuum step of a blank, which is the same stack with a layer of HfO₂, less this stack's.", "check_against_measurements": "This method missed its check: for six elements, differences between mean shifts were 0.32 V off, where 0.25 was allowed and predicting no change gives 0.44. That supports a large change's direction, and not its size. The other quantities are unchecked. No measured shift was compared for Mo. Measured with Ti alone, in other stacks: about +0.25 V for 1 nm of its oxide (Maeng et al., Applied Physics Letters 96, 082905, 2010).", "limits": "There is no silicon channel, gate metal or fixed charge, and the layer was put at the interface by hand. The potentials have no explicit long-range electrostatics. PET-MAD's energies favour large dipoles more than r²SCAN's do, so it probably exaggerates differences between layers. The slab's free faces can set its gap. The melt's height is fixed by an assumed volume for each oxide, which the added thickness mostly repeats.", "note": "This is one small glass. Its step scatters from glass to glass by 0.6 to 1.2 V, depending on the layer, so only the mean of many is a prediction. A state's shares are as the DFT code divides it among the atoms, and another division would give other shares.", "zero_of_the_shifts": "The blank only adds HfO₂ to HfO₂, which should shift nothing, yet its vacuum step lies 0.26 ± 0.05 V from that of the stack with no layer, for an unknown cause. So the zero of these shifts is unsure by about that much, and those from the blank were mostly more negative than the measured ones.", "threshold_shift_of_all_cells_V": {"mean": -0.268, "standard_error": 0.067, "cells": 127, "mean_from_the_stack_with_no_layer": -0.002}, "r2SCAN": {"vacuum_step_hafnia_less_silica_eV": -1.559, "slab_gap_eV": 2.383, "highest_filled_state_shares": {"Si": 0.0, "O": 0.95, "Hf": 0.05, "Mo": 0.0, "Ti": 0.0}, "lowest_empty_state_shares": {"Si": 0.0, "O": 0.36, "Hf": 0.01, "Mo": 0.57, "Ti": 0.06}, "threshold_shift_V": 0.707, "largest_force_left_eV_per_angstrom": 0.106, "dopants": {"Mo": {"effective_coordination_number": 3.87, "oxygen_bond_angstrom": 1.78, "share_of_its_oxygens_on_Si": 0.0, "share_of_its_oxygens_on_Hf": 0.47}, "Ti": {"effective_coordination_number": 4.01, "oxygen_bond_angstrom": 1.849, "share_of_its_oxygens_on_Si": 0.33, "share_of_its_oxygens_on_Hf": 0.27}}, "Si_O_Si_bridges": 43, "oxygens_on_one_Si": 10, "O_O_bonds": 0}, "structure_from_the_learned_potentials": {"cell_angstrom": [10.5, 10.5, 30.0], "elements": "Si O Si O O O O O O Si O O O O Si Si O Si O Si O O O O Si O Si Si O O Si O O Si Si Si O O O Si O Si O O O Si Si Si Si O O O O O O O O O O O Si Si O O Si O O Si O O O O O O O Hf Hf O O Hf O O O Hf O O Hf O Hf O O Hf O Hf O O Hf Hf O O Hf O O Hf O O O O Hf Hf Hf O O O O O Hf O Hf O O O O O O O O Hf Hf O O O Hf Hf Hf O O O O O O Hf Hf O Mo O O Ti O O Ti Mo O Ti Mo O O O O O O O O O O Mo O O Ti O O O", "tags": "0001010000110101000111100111100111110110010100100001100100011101111000111121211111212121212121111122121121212222111221222221121112212212122212221111111111111111111111111111", "positions_angstrom": [[9.522, 5.212, 6.488], [1.116, 10.161, 7.699], [8.882, 2.516, 6.482], [2.149, 9.596, 11.8], [2.77, 6.05, 5.656], [4.726, 7.217, 16.688], [8.828, 3.955, 5.704], [6.67, 3.954, 9.054], [2.35, 8.626, 5.774], [1.227, 9.735, 6.109], [10.23, 5.612, 12.793], [7.989, 7.004, 12.841], [7.623, 1.512, 6.214], [4.635, 8.247, 10.183], [9.323, 7.994, 6.428], [3.34, 4.402, 9.258], [2.025, 3.406, 5.393], [4.542, 7.228, 8.939], [2.175, 1.933, 7.444], [3.048, 0.246, 11.078], [8.666, 1.173, 10.62], [0.798, 1.776, 9.66], [2.619, 1.732, 11.564], [5.944, 7.46, 8.12], [6.15, 8.318, 6.74], [4.611, 0.022, 11.393], [9.418, 6.855, 12.105], [10.112, 7.893, 9.554], [2.853, 0.223, 9.463], [8.635, 5.38, 7.856], [1.447, 2.0, 5.987], [6.925, 9.656, 10.387], [6.44, 2.359, 10.925], [7.157, 8.262, 13.472], [8.047, 2.572, 11.162], [1.456, 2.662, 10.889], [1.71, 0.561, 5.266], [4.26, 3.099, 9.536], [5.907, 8.533, 12.493], [3.375, 7.465, 6.224], [9.518, 6.581, 5.646], [6.656, 2.102, 20.684], [7.717, 8.217, 6.32], [4.178, 5.764, 9.587], [3.365, 7.484, 7.85], [2.111, 4.739, 6.37], [1.393, 8.169, 11.737], [8.258, 4.146, 8.831], [6.875, 0.624, 7.381], [3.033, 4.495, 7.665], [9.944, 7.774, 7.934], [0.322, 7.004, 15.163], [5.25, 0.07, 17.125], [5.924, 9.937, 6.833], [8.842, 2.826, 8.079], [9.567, 9.354, 9.982], [4.935, 7.755, 5.769], [0.576, 4.932, 6.868], [10.242, 9.147, 5.74], [1.149, 7.792, 10.136], [8.296, 10.313, 9.838], [5.794, 2.686, 9.477], [5.98, 1.523, 8.373], [9.27, 6.79, 10.456], [5.543, 9.236, 11.101], [8.734, 3.858, 10.371], [8.237, 9.484, 13.574], [1.67, 0.915, 8.596], [10.326, 1.927, 6.11], [8.086, 10.448, 8.226], [2.051, 4.055, 10.224], [2.107, 7.043, 12.687], [6.732, 6.331, 19.041], [8.447, 6.556, 20.998], [1.456, 4.771, 24.729], [10.271, 7.935, 20.524], [8.461, 6.216, 23.199], [3.494, 4.197, 20.232], [8.456, 9.098, 20.709], [8.577, 5.314, 19.355], [8.201, 0.495, 17.016], [1.417, 1.178, 21.162], [6.704, 2.381, 22.723], [10.204, 2.262, 20.584], [1.449, 2.328, 24.667], [5.078, 6.486, 21.075], [3.205, 3.624, 24.306], [9.179, 3.936, 20.495], [6.706, 3.63, 24.31], [1.421, 4.539, 17.467], [4.959, 10.022, 24.726], [2.97, 2.291, 20.571], [10.203, 7.623, 22.708], [3.239, 7.92, 20.614], [9.96, 1.096, 19.066], [1.236, 1.891, 16.443], [10.111, 7.531, 17.022], [4.963, 0.035, 19.137], [6.709, 10.35, 22.913], [8.462, 10.028, 24.724], [8.49, 10.375, 19.037], [3.209, 5.094, 22.914], [8.859, 4.14, 14.993], [6.747, 7.862, 20.538], [10.205, 10.35, 22.902], [3.509, 1.316, 19.006], [3.204, 2.373, 22.718], [4.712, 4.667, 17.573], [4.959, 0.965, 23.204], [10.209, 8.877, 24.292], [1.457, 0.962, 23.191], [10.198, 2.377, 22.712], [5.006, 9.064, 20.647], [3.386, 6.499, 19.132], [9.842, 8.792, 18.622], [8.457, 2.335, 24.675], [4.959, 6.213, 23.202], [6.401, 3.639, 20.15], [3.21, 8.876, 24.296], [6.719, 7.629, 22.717], [3.212, 7.622, 22.713], [3.211, 10.346, 22.905], [4.953, 4.774, 24.734], [3.483, 9.074, 18.643], [0.94, 4.052, 14.555], [1.458, 7.58, 24.661], [6.791, 8.877, 18.596], [1.773, 5.242, 19.41], [6.941, 7.671, 16.818], [8.468, 7.585, 24.674], [6.708, 5.101, 22.92], [8.165, 1.392, 21.031], [8.457, 0.969, 23.197], [1.458, 6.208, 23.195], [5.095, 5.101, 19.489], [4.952, 2.331, 24.68], [1.502, 8.851, 20.592], [4.964, 7.581, 24.672], [8.458, 4.779, 24.731], [10.208, 5.095, 22.91], [1.264, 3.374, 19.937], [6.714, 8.878, 24.302], [10.204, 3.625, 24.302], [1.46, 10.022, 24.716], [7.781, 4.355, 16.329], [8.551, 6.287, 17.188], [8.705, 8.7, 16.182], [8.558, 10.492, 15.036], [3.527, 3.372, 15.805], [6.577, 3.062, 16.293], [6.549, 1.156, 16.627], [1.766, 3.44, 16.097], [8.289, 2.858, 12.723], [1.15, 6.063, 13.948], [3.184, 8.162, 17.113], [9.717, 1.35, 14.45], [2.866, 5.912, 15.305], [10.369, 6.284, 19.083], [10.373, 8.177, 12.365], [2.872, 9.251, 15.883], [0.403, 2.868, 12.094], [6.53, 8.031, 14.933], [6.905, 0.73, 14.932], [6.521, 5.7, 16.119], [5.125, 4.703, 14.326], [4.453, 5.222, 15.78], [6.699, 1.207, 19.125], [8.598, 3.844, 17.82], [9.864, 2.935, 13.585], [5.145, 1.384, 21.04], [1.623, 7.375, 17.44], [1.504, 6.36, 21.071]]}, "structure_after_r2SCAN": {"cell_angstrom": [10.5, 10.5, 30.0], "elements": "Si O Si O O O O O O Si O O O O Si Si O Si O Si O O O O Si O Si Si O O Si O O Si Si Si O O O Si O Si O O O Si Si Si Si O O O O O O O O O O O Si Si O O Si O O Si O O O O O O O Hf Hf O O Hf O O O Hf O O Hf O Hf O O Hf O Hf O O Hf Hf O O Hf O O Hf O O O O Hf Hf Hf O O O O O Hf O Hf O O O O O O O O Hf Hf O O O Hf Hf Hf O O O O O O Hf Hf O Mo O O Ti O O Ti Mo O Ti Mo O O O O O O O O O O Mo O O Ti O O O", "tags": "0001010000110101000111100111100111110110010100100001100100011101111000111121211111212121212121111122121121212222111221222221121112212212122212221111111111111111111111111111", "positions_angstrom": [[9.522, 5.212, 6.488], [1.116, 10.161, 7.699], [8.882, 2.516, 6.482], [2.188, 9.639, 11.778], [2.77, 6.05, 5.656], [4.944, 7.481, 16.489], [8.828, 3.955, 5.704], [6.67, 3.954, 9.054], [2.35, 8.626, 5.774], [1.227, 9.735, 6.109], [10.311, 5.608, 12.731], [8.113, 7.085, 12.888], [7.623, 1.512, 6.214], [4.623, 8.271, 10.167], [9.323, 7.994, 6.428], [3.371, 4.409, 9.242], [2.025, 3.406, 5.393], [4.542, 7.228, 8.939], [2.175, 1.933, 7.444], [3.088, 0.288, 11.06], [8.676, 1.198, 10.63], [0.808, 1.784, 9.656], [2.651, 1.771, 11.543], [5.944, 7.46, 8.12], [6.15, 8.318, 6.74], [4.645, 0.044, 11.383], [9.505, 6.879, 12.096], [10.133, 7.936, 9.537], [2.877, 0.249, 9.451], [8.635, 5.38, 7.856], [1.447, 2.0, 5.987], [6.933, 9.684, 10.354], [6.458, 2.378, 10.94], [7.287, 8.417, 13.355], [8.064, 2.602, 11.172], [1.5, 2.691, 10.842], [1.71, 0.561, 5.266], [4.274, 3.101, 9.531], [5.976, 8.516, 12.425], [3.375, 7.465, 6.224], [9.518, 6.581, 5.646], [6.903, 2.507, 20.463], [7.717, 8.217, 6.32], [4.209, 5.765, 9.585], [3.365, 7.484, 7.85], [2.111, 4.739, 6.37], [1.494, 8.193, 11.65], [8.258, 4.146, 8.831], [6.875, 0.624, 7.381], [3.033, 4.495, 7.665], [9.944, 7.774, 7.934], [0.528, 7.098, 15.025], [5.401, 0.464, 16.88], [5.924, 9.937, 6.833], [8.842, 2.826, 8.079], [9.589, 9.388, 9.991], [4.935, 7.755, 5.769], [0.576, 4.932, 6.868], [10.242, 9.147, 5.74], [1.187, 7.85, 10.066], [8.313, 10.341, 9.835], [5.808, 2.683, 9.485], [5.98, 1.523, 8.373], [9.315, 6.835, 10.46], [5.559, 9.251, 11.064], [8.741, 3.883, 10.368], [8.367, 9.64, 13.274], [1.67, 0.915, 8.596], [10.326, 1.927, 6.11], [8.086, 10.448, 8.226], [2.075, 4.088, 10.198], [2.277, 7.039, 12.502], [6.948, 6.754, 18.786], [8.662, 6.97, 20.768], [1.692, 5.217, 24.501], [10.504, 8.342, 20.284], [8.697, 6.662, 22.971], [3.738, 4.601, 20.007], [8.672, 9.523, 20.448], [8.799, 5.696, 19.161], [8.315, 0.785, 16.713], [1.653, 1.58, 20.931], [6.94, 2.826, 22.495], [10.444, 2.639, 20.344], [1.686, 2.774, 24.438], [5.315, 6.906, 20.848], [3.441, 4.069, 24.077], [9.492, 4.354, 20.271], [6.942, 4.076, 24.082], [1.671, 4.851, 17.262], [5.195, 10.468, 24.498], [3.209, 2.699, 20.353], [10.439, 8.069, 22.48], [3.473, 8.317, 20.373], [10.153, 1.502, 18.795], [1.525, 2.156, 16.363], [10.364, 7.802, 16.825], [5.188, 0.454, 18.889], [6.945, 10.796, 22.684], [8.698, 10.474, 24.495], [8.715, 10.751, 18.729], [3.445, 5.54, 22.686], [9.195, 4.326, 14.954], [6.968, 8.294, 20.31], [10.442, 10.796, 22.674], [3.727, 1.715, 18.783], [3.44, 2.819, 22.49], [5.044, 4.96, 17.382], [5.195, 1.411, 22.975], [10.445, 9.323, 24.064], [1.693, 1.408, 22.963], [10.434, 2.823, 22.484], [5.234, 9.487, 20.418], [3.641, 6.882, 18.891], [10.06, 9.144, 18.376], [8.693, 2.781, 24.447], [5.195, 6.659, 22.974], [6.673, 4.058, 19.951], [3.447, 9.322, 24.068], [6.955, 8.074, 22.489], [3.449, 8.068, 22.485], [3.447, 10.792, 22.677], [5.189, 5.22, 24.506], [3.73, 9.446, 18.408], [1.234, 4.173, 14.371], [1.695, 8.026, 24.433], [6.996, 9.259, 18.347], [2.012, 5.627, 19.182], [7.183, 7.939, 16.692], [8.705, 8.03, 24.446], [6.944, 5.547, 22.692], [8.417, 1.844, 20.833], [8.693, 1.415, 22.969], [1.694, 6.654, 22.967], [5.345, 5.488, 19.282], [5.188, 2.777, 24.451], [1.732, 9.252, 20.331], [5.2, 8.027, 24.444], [8.694, 5.225, 24.502], [10.444, 5.541, 22.681], [1.515, 3.767, 19.726], [6.95, 9.324, 24.074], [10.441, 4.07, 24.073], [1.696, 10.468, 24.488], [7.96, 4.618, 16.15], [8.805, 6.56, 17.017], [8.98, 8.959, 15.938], [8.714, 10.621, 14.774], [3.828, 3.606, 15.687], [6.76, 3.346, 15.904], [6.695, 1.445, 16.203], [2.062, 3.685, 15.952], [8.35, 2.932, 12.725], [1.298, 6.136, 13.792], [3.442, 8.476, 16.911], [9.912, 1.466, 14.335], [3.077, 6.088, 15.124], [10.606, 6.654, 18.862], [10.519, 8.148, 12.368], [3.139, 9.522, 15.644], [0.442, 2.955, 12.018], [6.723, 8.422, 14.859], [7.052, 0.898, 14.57], [6.785, 6.008, 15.845], [5.317, 5.009, 14.097], [4.693, 5.483, 15.583], [6.943, 1.574, 18.949], [8.578, 4.135, 17.728], [9.962, 3.088, 13.511], [5.377, 1.823, 20.82], [1.871, 7.71, 17.237], [1.752, 6.776, 20.832]]}, "run_times": ["melt and quench of 2 cells with the learned potential PET-MAD, 64 runs (172 atoms): 2,129 to 6,232 s each on 4 vCPUs (AMD EPYC, Intel Xeon).", "r²SCAN relaxation, 128 runs (172 atoms): 163 to 1,168 s each on 16 vCPUs (AMD EPYC, Intel Xeon).", "HSE06 single point, 4 runs (172 atoms): 788 to 1,011 s each on 16 vCPUs (AMD EPYC)."]}